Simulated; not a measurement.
{"formula": "Na2CaNpSe4", "space_group": "P2/m", "property": "relaxed structure and formation energy", "method": {"name": "r²SCAN+rVV10", "program": "dft", "known_error": "On compounds of Pa to Cm in our tests, with or without rVV10, it missed over 50 measured formation enthalpies by 0.07 to 0.08 eV per atom and 147 volumes by 2.2% on average."}, "notes": ["A learned potential took the relaxation's first steps, and DFT finished it. No distortion of lower symmetry was looked for, except any that an order of spins or orbitals brings, so the crystal may be unstable against one.", "The values with spin–orbit coupling rest on a further run, with no atom moved and the spins started along c. All the others leave it out. With Pa to Cm we haven't tested the coupling's effect on the formation energy against measurement, and it can differ much between functionals and between programs.", "The hull is built from a list of measured and predicted phases of these elements, in the same method. Most of those were relaxed by a learned potential and then loosely by DFT, which in a few left the potential's cell as it was.", "In our tests the cohesive energies of Th to Cm missed by up to 1 eV per atom.", "A label such as Na1 counts that element's sites, in the structure's order.", "The formation energy is relative to bcc Na, fcc Ca, α-Np and trigonal Se.", "Our list of phases has no other structure of this formula, so none was compared.", "A partly filled 5f shell has several states in r²SCAN, and a calculation can end in one that is up to 0.1 eV per atom above the lowest, with another gap and another ranking of the magnetic orders.", "The moments on neptunium are the spins alone, without the orbital moment, which opposes the spin and is usually as large or larger. The real moments on neptunium, and their order, may be quite different, or they may vanish.", "Neptunium has no stable isotope, so this crystal is radioactive.", "With spin–orbit coupling a gap in r²SCAN+rVV10 is usually too narrow, so it needn't be nearer the real one than the gap without.", "r²SCAN+rVV10 can choose the wrong magnetic order, or give one to a crystal that really has none."], "caution": "Some of these results are doubtful; see the notes after them.", "values": {"formation_energy_eV_per_atom": -1.746, "energy_above_hull_meV_per_atom": null, "cohesive_energy_eV_per_atom": 4.27, "band_gap_eV": 1.01, "gap_is_direct": false, "least_direct_gap_eV": 1.29, "density_g_per_cm3": 5.16, "volume_Å3_per_atom": 25.71, "magnetic_order": "antiferromagnetic", "kind_of_order_is_decided_in_this_method": false, "net_moment_μB_per_formula_unit": 0.0, "formation_energy_with_spin_orbit_eV_per_atom": -1.741, "band_gap_with_spin_orbit_eV": 0.91, "dimensions_of_bonding": 3, "is_polar": false, "nearest_neighbours_Å": {"Np–Se": 2.79, "Ca–Se": 2.93, "Na–Se": 2.95}, "neighbours": {"Na1": "6 Se (4 at 3.05 and 2 at 3.08 Å) [NaSe₆ octahedron, angles 87 to 93°]", "Na2": "6 Se (2 at 2.95 and 4 at 2.99 Å) [NaSe₆ octahedron, angles 85 to 95°]", "Ca": "6 Se at 2.93 Å [CaSe₆ octahedron, angles 86 to 94°]", "Np": "6 Se (2 at 2.79 and 4 at 2.87 Å) [NpSe₆ octahedron, angles 86 to 94°]", "Se1": "1 Np at 2.79 Å, 2 Ca at 2.93 Å and 3 Na (2 at 2.99 and 1 at 3.08 Å)", "Se2": "2 Np at 2.87 Å, 1 Ca at 2.93 Å and 3 Na (1 at 2.95 and 2 at 3.05 Å)"}, "lowest_mixture_of_other_formulas": null, "energy_above_that_mixture_meV_per_atom": null}, "structure": {"cell": {"a": 7.198, "b": 4.186, "c": 7.221, "beta": 109.05}, "sites": [["Na", "1a", 0, 0, 0], ["Na", "1e", 0.5, 0.5, 0], ["Ca", "1f", 0, 0.5, 0.5], ["Np", "1g", 0.5, 0, 0.5], ["Se", "2m", 0.2576, 0, 0.7327], ["Se", "2n", 0.264, 0.5, 0.2661]], "relaxed_in": "r²SCAN+rVV10", "before_relaxation": {"source": "a calculated one from the Alexandria database", "space_group": "P2/m", "cell": {"a": 7.257, "b": 4.215, "c": 7.338, "beta": 108.98}, "sites": [["Na", "1a", 0, 0, 0], ["Na", "1e", 0.5, 0.5, 0], ["Ca", "1f", 0, 0.5, 0.5], ["Np", "1g", 0.5, 0, 0.5], ["Se", "2m", 0.2578, 0, 0.7298], ["Se", "2n", 0.2678, 0.5, 0.2716]]}}, "notes_on_the_results": {"notes": ["Through its 6 Se, Na1 shares edges with 6 Na, 4 Ca and 2 Np, and corners with 6 Np. Through its 6 Se, Na2 shares edges with 6 Na, 2 Ca and 4 Np, and corners with 6 Ca. Through its 6 Se, Ca shares edges with 6 Na, 2 Ca and 4 Np, and corners with 6 Na. Through its 6 Se, Np shares edges with 6 Na, 4 Ca and 2 Np, and corners with 6 Na.", "The magnetic order is undecided, since the states that were compared may fill their orbitals differently.", "Two rougher runs on one structure, from the same starting spins, ended 23 meV per atom apart, probably in different states of the electrons, so the differences between the crystal's magnetic orders are in doubt.", "Its gap is called direct or indirect in the zone of the magnetic cell, which is twice as large as the crystal's primitive cell and folds its bands. r²SCAN puts the filled 5f levels of neptunium too high and the empty ones too low, so the real gap may be much wider than r²SCAN's."]}, "run_times": {"relaxation_and_ground_state": ["The learned potential PET-OMat, first guess at the structure, which DFT may not use (8 atoms): 11 s on 4 vCPUs (AMD EPYC).", "r²SCAN+rVV10 single point, 8 runs (8 atoms, spin-polarised): from 80 s (60 k-points, light settings) to 4.2 min (72 k-points, light settings) on 4 vCPUs (Intel Xeon), summing to 23 min.", "r²SCAN+rVV10 single point, 12 runs (spin-polarised): from 45 s (16 atoms, 30 k-points, light settings) to 5.6 min (16 atoms, 96 k-points) on 16 vCPUs (Intel Xeon), summing to 28 min.", "r²SCAN+rVV10 relaxation, 4 runs (spin-polarised): from 83 s to 4.5 min (both of those: 16 atoms, 24 k-points, 2 steps) on 16 vCPUs (Intel Xeon), summing to 9.7 min.", "r²SCAN+rVV10 single point with band energies, 4 runs (16 atoms, spin-polarised): from 2.3 min (18 k-points, bands at 12 k-points) to 5.5 min (96 k-points, bands at 49 k-points) on 16 vCPUs (Intel Xeon), summing to 18 min.", "r²SCAN+rVV10+SOC single point with band energies, 2 runs (16 atoms, 18 k-points): 5.0 min (bands at 12 k-points) and 26 min (with a search for the band edges over many further k-points) on 16 vCPUs (Intel Xeon).", "Together these used 25 vCPU-hours."]}}